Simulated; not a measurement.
{"formula": "Ti4Ta2C3S3", "space_group": "C2/c", "property": "band gap", "method": {"name": "HSE06, without phonons or spin–orbit coupling, but for the values that name the coupling", "program": "dft", "known_error": "In our tests HSE06 closed several narrow gaps, of up to 0.3 eV, and an optical one of 0.75 eV. A zero can also be false where the real crystal has a lower symmetry."}, "notes": ["The calculation keeps the crystal's symmetry, so it could miss a gap that needs orbitals or charges to order, or atoms to pair."], "structure": {"cell": {"a": 9.736, "b": 5.623, "c": 11.722, "beta": 106.08}, "sites": [["Ti", "8f", 0.1158, 0.0791, 0.0976], ["Ti", "8f", 0.2154, 0.0855, 0.4023], ["Ta", "8f", 0.0532, 0.4148, 0.904], ["C", "4c", 0.25, 0.25, 0], ["C", "8f", 0.084, 0.2479, 0.5], ["S", "4e", 0, 0.9217, 0.25], ["S", "8f", 0.1692, 0.4142, 0.2501]], "relaxed_in": "r²SCAN", "starting_structure": "a calculated one from the Open Quantum Materials Database"}, "values": {"band_gap_eV": 0.0, "band_gap_with_spin_orbit_eV": 0.0}, "ground_state": {"method": "r²SCAN", "program": "dft", "energy_above_hull_meV_per_atom": 0, "band_gap_eV": 0.0, "band_gap_with_spin_orbit_eV": 0.0, "magnetic_order": "none"}, "notes_on_the_results": {"notes": ["When HSE06 is made self-consistent with spin–orbit coupling, there is still no gap."]}, "run_times": {"this_property": ["HSE06 single point with band energies (24 atoms, 50 k-points, bands at 14 k-points): 1.7 min on 16 vCPUs (AMD EPYC).", "HSE06 single point (24 atoms, 50 k-points): 41 s on 16 vCPUs (AMD EPYC).", "r²SCAN+SOC single point with band energies (24 atoms, 100 k-points, with a search for the band edges over many further k-points): 1.9 min on 16 vCPUs (AMD EPYC).", "HSE06+SOC single point with band energies (24 atoms, 50 k-points, bands at 4 k-points): 10 min on 16 vCPUs (AMD EPYC).", "Together these used 3.9 vCPU-hours."]}}